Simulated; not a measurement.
{"formula": "Ag2TiV2S6", "space_group": "C2/m", "property": "Bader charges", "method": {"name": "r²SCAN, with Bader's analysis of the density", "program": "our DFT code", "known_error": "In our tests on over 100 crystals, our DFT code's and VASP's mean charges of an element differed by 0.01 e in the median, and by about 0.3 e at most, in perchlorates, where our DFT code's match a calculation with all the electrons."}, "notes": ["A Bader charge is not an oxidation state: in a salt it's usually smaller, and in an alloy it also counts how the atoms share the space.", "Our own script averages the atoms' charges, and gives any maximum of the density on a bond between two like atoms of a non-metal or metalloid to those atoms.", "The remaining notes are on the crystal's structure and ground state.", "r²SCAN can choose the wrong magnetic order, or give one to a crystal that really has none."], "caution": "The crystal's structure or ground state is in some doubt; see the notes after the results.", "structure": {"cell": {"a": 5.962, "b": 10.366, "c": 7.659, "beta": 105.99}, "sites": [["Ag", "4g", 0, 0.1748, 0], ["Ti", "2c", 0, 0, 0.5], ["V", "4h", 0, 0.3536, 0.5], ["S", "4i", 0.403, 0, 0.6985], ["S", "8j", 0.0985, 0.1714, 0.3198]], "relaxed_in": "r²SCAN", "starting_structure": "a calculated one from the Alexandria database"}, "values": {"mean_charges_e": {"Ag": 0.41, "Ti": 1.84, "V": 1.52, "S": -0.95}, "mean_basin_volumes_Å3": {"Ag": 26.9, "Ti": 8.9, "V": 9.4, "S": 24.3}}, "ground_state": {"method": "r²SCAN", "program": "our DFT code", "energy_above_hull_meV_per_atom": 20, "magnetic_order": "antiferromagnetic", "kind_of_order_is_decided_in_this_method": false}, "notes_on_the_results": {"notes": ["The remaining notes are on the crystal's structure and ground state.", "The magnetic order is undecided, since the lowest states are too close to rank with confidence.", "Calculated moments can open a gap as narrow as this crystal's in one that is really a metal, as r²SCAN's do in TaSe₂, though a real gap may also be wider."]}, "run_times": {"this_property": ["Our DFT code, r²SCAN single point with Bader charges (22 atoms, 225 k-points, spin-polarised): 1.8 min on 16 vCPUs (AMD EPYC)."]}}